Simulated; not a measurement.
{"series": "A molecule breaks one of a surface atom's bonds (the etchant: HF; the surface: amorphous Si₃N₄ with 4.3 F and 4.3 NH per nm²; the site: 1; the bond: to *N (a back bond); the atom's end groups: F₂; the atom's bonds to the solid: 2; the earlier steps: 1 × HF)", "what_changes": "the proton's relay", "about": "These values are gathered from the members' own records, and the series may have further members that aren't given here. A pair of members is compared in the methods that have both. The methods disagree on it if two put it in opposite orders, each by more than any stated margin, and it's otherwise too close to tell if one is within that margin. Signs are counted likewise. A percentage is null where the mean size is within the margin. Agreement between methods doesn't show that they're right.", "quantities": [{"quantity": "the barrier from the lowest earlier minimum on the surface to the saddle, in eV", "methods_and_checks": ["Plane-wave PAW DFT on slabs in VASP 6.6.1, with no zero-point terms. A learned potential proposed the structures, r²SCAN+rVV10 converged them, and any other method is a single point on those. Where 17 saddles from the same search were set against experiments, mostly for small molecules on silicon and metals, r²SCAN+rVV10's energy from the gas was off by 0.38 eV on average (70% of their mean size), and too low in 16. Against seven measured activation energies of eliminations from silanes, halodisilanes and germanes in the gas, r²SCAN+rVV10 with zero-point terms was off by 0.18 eV on average (8%), and missed our mark on the changes between like reactions (0.28 eV off, or about 100% of their mean size). On those molecules ωB97M-V (7%) and CCSD(T) (5%) met our marks. The highest step of one atom's removal didn't predict the measured activation energies of eight whole etches of Si and SiO₂, and missed our mark. Three of those, all by halogens or their atoms, had a stage for which no path to a stable product was found, and the other five were off by 0.8 eV on average (about 80%). These checks, and any counts of repeated searches, are from calculations in our DFT code, another code. The quickest 26 of 28 steps that were searched afresh in both codes had the same sort of outcome, though in one a search found only a part of the path. Their r²SCAN+rVV10 barriers and other energies differed by a mean 0.018 eV (under 2%), and by at most 0.05 eV but for two reaction energies (0.13 and 0.28 eV), whose searches probably found different products. The other 2 weren't compared. RPBE has no dispersion term, so can put a state that dispersion binds, as it does a large adsorbed molecule, far too high. The methods' agreement is therefore also counted without it."], "members": [{"member": "HF", "note": "Only a part of the step has a saddle."}, {"member": "H₂O", "note": "Only a part of the step has a saddle."}, {"member": "NH₃", "note": "Its own record lists a doubt.", "r²SCAN+rVV10": 0.78, "HSE06-D3(BJ)": 0.87, "rev-vdW-DF2": 0.82, "RPBE": 0.96}, {"member": "none", "note": "Its own record lists a doubt.", "r²SCAN+rVV10": 1.06, "HSE06-D3(BJ)": 1.16, "rev-vdW-DF2": 1.04, "RPBE": 1.18}], "agreement": {"margin": 0.03, "all methods but RPBE": {"on_each_member's_sign": {"agree": 2, "disagree": 0}, "on_each_pair's_order": {"agree": 1, "disagree": 0}}, "all methods": {"on_each_member's_sign": {"agree": 2, "disagree": 0}, "on_each_pair's_order": {"agree": 1, "disagree": 0}}, "HSE06-D3(BJ) against r²SCAN+rVV10": {"on_each_member's_sign": {"agree": 2, "disagree": 0}, "on_each_pair's_order": {"agree": 1, "disagree": 0}, "mean_difference": 0.095, "mean_absolute_difference_as_percent_of_the_mean_size": 10.3, "mean_absolute_difference_in_changes_between_members_as_percent_of_their_mean_size": 3.6}, "rev-vdW-DF2 against r²SCAN+rVV10": {"on_each_member's_sign": {"agree": 2, "disagree": 0}, "on_each_pair's_order": {"agree": 1, "disagree": 0}, "mean_difference": 0.01, "mean_absolute_difference_as_percent_of_the_mean_size": 3.3, "mean_absolute_difference_in_changes_between_members_as_percent_of_their_mean_size": 21.4}, "RPBE against r²SCAN+rVV10": {"on_each_member's_sign": {"agree": 2, "disagree": 0}, "on_each_pair's_order": {"agree": 1, "disagree": 0}, "mean_difference": 0.15, "mean_absolute_difference_as_percent_of_the_mean_size": 16.3, "mean_absolute_difference_in_changes_between_members_as_percent_of_their_mean_size": 21.4}}}, {"quantity": "the largest rise on the whole way from the reactants to the products, any desorption included, in eV", "methods_and_checks": ["Plane-wave PAW DFT on slabs in VASP 6.6.1, with no zero-point terms. A learned potential proposed the structures, r²SCAN+rVV10 converged them, and any other method is a single point on those. Where 17 saddles from the same search were set against experiments, mostly for small molecules on silicon and metals, r²SCAN+rVV10's energy from the gas was off by 0.38 eV on average (70% of their mean size), and too low in 16. Against seven measured activation energies of eliminations from silanes, halodisilanes and germanes in the gas, r²SCAN+rVV10 with zero-point terms was off by 0.18 eV on average (8%), and missed our mark on the changes between like reactions (0.28 eV off, or about 100% of their mean size). On those molecules ωB97M-V (7%) and CCSD(T) (5%) met our marks. The highest step of one atom's removal didn't predict the measured activation energies of eight whole etches of Si and SiO₂, and missed our mark. Three of those, all by halogens or their atoms, had a stage for which no path to a stable product was found, and the other five were off by 0.8 eV on average (about 80%). These checks, and any counts of repeated searches, are from calculations in our DFT code, another code. The quickest 26 of 28 steps that were searched afresh in both codes had the same sort of outcome, though in one a search found only a part of the path. Their r²SCAN+rVV10 barriers and other energies differed by a mean 0.018 eV (under 2%), and by at most 0.05 eV but for two reaction energies (0.13 and 0.28 eV), whose searches probably found different products. The other 2 weren't compared. RPBE has no dispersion term, so can put a state that dispersion binds, as it does a large adsorbed molecule, far too high. The methods' agreement is therefore also counted without it."], "members": [{"member": "HF", "note": "Only a part of the step has a saddle."}, {"member": "H₂O", "note": "Only a part of the step has a saddle."}, {"member": "NH₃", "note": "Its own record lists a doubt.", "r²SCAN+rVV10": 0.78, "HSE06-D3(BJ)": 0.87, "rev-vdW-DF2": 0.82, "RPBE": 0.96}, {"member": "none", "note": "Its own record lists a doubt.", "r²SCAN+rVV10": 1.06, "HSE06-D3(BJ)": 1.16, "rev-vdW-DF2": 1.04, "RPBE": 1.18}], "agreement": {"margin": 0.03, "all methods but RPBE": {"on_each_member's_sign": {"agree": 2, "disagree": 0}, "on_each_pair's_order": {"agree": 1, "disagree": 0}}, "all methods": {"on_each_member's_sign": {"agree": 2, "disagree": 0}, "on_each_pair's_order": {"agree": 1, "disagree": 0}}, "HSE06-D3(BJ) against r²SCAN+rVV10": {"on_each_member's_sign": {"agree": 2, "disagree": 0}, "on_each_pair's_order": {"agree": 1, "disagree": 0}, "mean_difference": 0.095, "mean_absolute_difference_as_percent_of_the_mean_size": 10.3, "mean_absolute_difference_in_changes_between_members_as_percent_of_their_mean_size": 3.6}, "rev-vdW-DF2 against r²SCAN+rVV10": {"on_each_member's_sign": {"agree": 2, "disagree": 0}, "on_each_pair's_order": {"agree": 1, "disagree": 0}, "mean_difference": 0.01, "mean_absolute_difference_as_percent_of_the_mean_size": 3.3, "mean_absolute_difference_in_changes_between_members_as_percent_of_their_mean_size": 21.4}, "RPBE against r²SCAN+rVV10": {"on_each_member's_sign": {"agree": 2, "disagree": 0}, "on_each_pair's_order": {"agree": 1, "disagree": 0}, "mean_difference": 0.15, "mean_absolute_difference_as_percent_of_the_mean_size": 16.3, "mean_absolute_difference_in_changes_between_members_as_percent_of_their_mean_size": 21.4}}}, {"quantity": "the saddle's energy from the gas, in eV", "methods_and_checks": ["Plane-wave PAW DFT on slabs in VASP 6.6.1, with no zero-point terms. A learned potential proposed the structures, r²SCAN+rVV10 converged them, and any other method is a single point on those. Where 17 saddles from the same search were set against experiments, mostly for small molecules on silicon and metals, r²SCAN+rVV10's energy from the gas was off by 0.38 eV on average (70% of their mean size), and too low in 16. Against seven measured activation energies of eliminations from silanes, halodisilanes and germanes in the gas, r²SCAN+rVV10 with zero-point terms was off by 0.18 eV on average (8%), and missed our mark on the changes between like reactions (0.28 eV off, or about 100% of their mean size). On those molecules ωB97M-V (7%) and CCSD(T) (5%) met our marks. The highest step of one atom's removal didn't predict the measured activation energies of eight whole etches of Si and SiO₂, and missed our mark. Three of those, all by halogens or their atoms, had a stage for which no path to a stable product was found, and the other five were off by 0.8 eV on average (about 80%). These checks, and any counts of repeated searches, are from calculations in our DFT code, another code. The quickest 26 of 28 steps that were searched afresh in both codes had the same sort of outcome, though in one a search found only a part of the path. Their r²SCAN+rVV10 barriers and other energies differed by a mean 0.018 eV (under 2%), and by at most 0.05 eV but for two reaction energies (0.13 and 0.28 eV), whose searches probably found different products. The other 2 weren't compared. RPBE has no dispersion term, so can put a state that dispersion binds, as it does a large adsorbed molecule, far too high. The methods' agreement is therefore also counted without it."], "members": [{"member": "HF", "note": "Only a part of the step has a saddle."}, {"member": "H₂O", "note": "Only a part of the step has a saddle."}, {"member": "NH₃", "note": "Its own record lists a doubt.", "r²SCAN+rVV10": -0.56, "HSE06-D3(BJ)": -0.35, "rev-vdW-DF2": -0.45, "RPBE": 0.4}, {"member": "none", "note": "Its own record lists a doubt.", "r²SCAN+rVV10": 0.62, "HSE06-D3(BJ)": 0.76, "rev-vdW-DF2": 0.63, "RPBE": 1.03}], "agreement": {"margin": 0.03, "all methods but RPBE": {"on_each_member's_sign": {"agree": 2, "disagree": 0}, "on_each_pair's_order": {"agree": 1, "disagree": 0}}, "all methods": {"on_each_member's_sign": {"agree": 1, "disagree": 1}, "on_each_pair's_order": {"agree": 1, "disagree": 0}}, "HSE06-D3(BJ) against r²SCAN+rVV10": {"on_each_member's_sign": {"agree": 2, "disagree": 0}, "on_each_pair's_order": {"agree": 1, "disagree": 0}, "mean_difference": 0.175, "mean_absolute_difference_as_percent_of_the_mean_size": 29.7, "mean_absolute_difference_in_changes_between_members_as_percent_of_their_mean_size": 5.9}, "rev-vdW-DF2 against r²SCAN+rVV10": {"on_each_member's_sign": {"agree": 2, "disagree": 0}, "on_each_pair's_order": {"agree": 1, "disagree": 0}, "mean_difference": 0.06, "mean_absolute_difference_as_percent_of_the_mean_size": 10.2, "mean_absolute_difference_in_changes_between_members_as_percent_of_their_mean_size": 8.5}, "RPBE against r²SCAN+rVV10": {"on_each_member's_sign": {"agree": 1, "disagree": 1}, "on_each_pair's_order": {"agree": 1, "disagree": 0}, "mean_difference": 0.685, "mean_absolute_difference_as_percent_of_the_mean_size": 116.1, "mean_absolute_difference_in_changes_between_members_as_percent_of_their_mean_size": 46.6}}}, {"quantity": "the adsorption energy, in eV", "methods_and_checks": ["Plane-wave PAW DFT on slabs in VASP 6.6.1, with no zero-point terms. A learned potential proposed the structures, r²SCAN+rVV10 converged them, and any other method is a single point on those. Where 17 saddles from the same search were set against experiments, mostly for small molecules on silicon and metals, r²SCAN+rVV10's energy from the gas was off by 0.38 eV on average (70% of their mean size), and too low in 16. Against seven measured activation energies of eliminations from silanes, halodisilanes and germanes in the gas, r²SCAN+rVV10 with zero-point terms was off by 0.18 eV on average (8%), and missed our mark on the changes between like reactions (0.28 eV off, or about 100% of their mean size). On those molecules ωB97M-V (7%) and CCSD(T) (5%) met our marks. The highest step of one atom's removal didn't predict the measured activation energies of eight whole etches of Si and SiO₂, and missed our mark. Three of those, all by halogens or their atoms, had a stage for which no path to a stable product was found, and the other five were off by 0.8 eV on average (about 80%). These checks, and any counts of repeated searches, are from calculations in our DFT code, another code. The quickest 26 of 28 steps that were searched afresh in both codes had the same sort of outcome, though in one a search found only a part of the path. Their r²SCAN+rVV10 barriers and other energies differed by a mean 0.018 eV (under 2%), and by at most 0.05 eV but for two reaction energies (0.13 and 0.28 eV), whose searches probably found different products. The other 2 weren't compared. RPBE has no dispersion term, so can put a state that dispersion binds, as it does a large adsorbed molecule, far too high. The methods' agreement is therefore also counted without it."], "members": [{"member": "HF", "note": "Its own record lists a doubt.", "r²SCAN+rVV10": -1.03, "HSE06-D3(BJ)": -0.9, "rev-vdW-DF2": -0.93, "RPBE": -0.37}, {"member": "H₂O", "note": "Its own record lists a doubt.", "r²SCAN+rVV10": -1.21, "HSE06-D3(BJ)": -1.1, "rev-vdW-DF2": -1.12, "RPBE": -0.51}, {"member": "NH₃", "note": "Its own record lists a doubt.", "r²SCAN+rVV10": -1.34, "HSE06-D3(BJ)": -1.22, "rev-vdW-DF2": -1.27, "RPBE": -0.56}, {"member": "none", "note": "Its own record lists a doubt.", "r²SCAN+rVV10": -0.44, "HSE06-D3(BJ)": -0.39, "rev-vdW-DF2": -0.41, "RPBE": -0.15}], "agreement": {"margin": 0.03, "all methods but RPBE": {"on_each_member's_sign": {"agree": 4, "disagree": 0}, "on_each_pair's_order": {"agree": 6, "disagree": 0}}, "all methods": {"on_each_member's_sign": {"agree": 4, "disagree": 0}, "on_each_pair's_order": {"agree": 6, "disagree": 0}}, "HSE06-D3(BJ) against r²SCAN+rVV10": {"on_each_member's_sign": {"agree": 4, "disagree": 0}, "on_each_pair's_order": {"agree": 6, "disagree": 0}, "mean_difference": 0.102, "mean_absolute_difference_as_percent_of_the_mean_size": 10.2, "mean_absolute_difference_in_changes_between_members_as_percent_of_their_mean_size": 8.7}, "rev-vdW-DF2 against r²SCAN+rVV10": {"on_each_member's_sign": {"agree": 4, "disagree": 0}, "on_each_pair's_order": {"agree": 6, "disagree": 0}, "mean_difference": 0.0725, "mean_absolute_difference_as_percent_of_the_mean_size": 7.2, "mean_absolute_difference_in_changes_between_members_as_percent_of_their_mean_size": 8.0}, "RPBE against r²SCAN+rVV10": {"on_each_member's_sign": {"agree": 4, "disagree": 0}, "on_each_pair's_order": {"agree": 6, "disagree": 0}, "mean_difference": 0.608, "mean_absolute_difference_as_percent_of_the_mean_size": 60.4, "mean_absolute_difference_in_changes_between_members_as_percent_of_their_mean_size": 52.4}}}, {"quantity": "the reaction energy, in eV", "methods_and_checks": ["Plane-wave PAW DFT on slabs in VASP 6.6.1, with no zero-point terms. A learned potential proposed the structures, r²SCAN+rVV10 converged them, and any other method is a single point on those. Where 17 saddles from the same search were set against experiments, mostly for small molecules on silicon and metals, r²SCAN+rVV10's energy from the gas was off by 0.38 eV on average (70% of their mean size), and too low in 16. Against seven measured activation energies of eliminations from silanes, halodisilanes and germanes in the gas, r²SCAN+rVV10 with zero-point terms was off by 0.18 eV on average (8%), and missed our mark on the changes between like reactions (0.28 eV off, or about 100% of their mean size). On those molecules ωB97M-V (7%) and CCSD(T) (5%) met our marks. The highest step of one atom's removal didn't predict the measured activation energies of eight whole etches of Si and SiO₂, and missed our mark. Three of those, all by halogens or their atoms, had a stage for which no path to a stable product was found, and the other five were off by 0.8 eV on average (about 80%). These checks, and any counts of repeated searches, are from calculations in our DFT code, another code. The quickest 26 of 28 steps that were searched afresh in both codes had the same sort of outcome, though in one a search found only a part of the path. Their r²SCAN+rVV10 barriers and other energies differed by a mean 0.018 eV (under 2%), and by at most 0.05 eV but for two reaction energies (0.13 and 0.28 eV), whose searches probably found different products. The other 2 weren't compared. RPBE has no dispersion term, so can put a state that dispersion binds, as it does a large adsorbed molecule, far too high. The methods' agreement is therefore also counted without it. A relay comes back unchanged, so it can't change this energy. Any differences here only show which forms of the surface and the product each case's search found."], "members": [{"member": "HF", "note": "Its own record lists a doubt. It's to the lowest product found, which is at another bond or site than the path. The path's own is -1.09 eV in r²SCAN+rVV10.", "r²SCAN+rVV10": -1.49, "HSE06-D3(BJ)": -1.38, "rev-vdW-DF2": -1.3, "RPBE": -1.19}, {"member": "H₂O", "note": "Its own record lists a doubt. It's to the lowest product found, which is at another bond or site than the path. The path's own is -1.09 eV in r²SCAN+rVV10.", "r²SCAN+rVV10": -1.49, "HSE06-D3(BJ)": -1.37, "rev-vdW-DF2": -1.3, "RPBE": -1.19}, {"member": "NH₃", "note": "Its own record lists a doubt. It's to the lowest product found, which is at another bond or site than the path. The path's own is -1.09 eV in r²SCAN+rVV10.", "r²SCAN+rVV10": -1.53, "HSE06-D3(BJ)": -1.42, "rev-vdW-DF2": -1.36, "RPBE": -1.26}, {"member": "none", "note": "Its own record lists a doubt. It's to the lowest product found, which is at another bond or site than the path. The path's own is -1.09 eV in r²SCAN+rVV10.", "r²SCAN+rVV10": -1.49, "HSE06-D3(BJ)": -1.38, "rev-vdW-DF2": -1.3, "RPBE": -1.2}], "agreement": {"margin": 0.03, "all methods but RPBE": {"on_each_member's_sign": {"agree": 4, "disagree": 0}, "on_each_pair's_order": {"agree": 3, "disagree": 0, "too_close_to_tell": 3}}, "all methods": {"on_each_member's_sign": {"agree": 4, "disagree": 0}, "on_each_pair's_order": {"agree": 3, "disagree": 0, "too_close_to_tell": 3}}, "HSE06-D3(BJ) against r²SCAN+rVV10": {"on_each_member's_sign": {"agree": 4, "disagree": 0}, "on_each_pair's_order": {"agree": 3, "disagree": 0, "too_close_to_tell": 3}, "mean_difference": 0.113, "mean_absolute_difference_as_percent_of_the_mean_size": 7.5, "mean_absolute_difference_in_changes_between_members_as_percent_of_their_mean_size": null}, "rev-vdW-DF2 against r²SCAN+rVV10": {"on_each_member's_sign": {"agree": 4, "disagree": 0}, "on_each_pair's_order": {"agree": 3, "disagree": 0, "too_close_to_tell": 3}, "mean_difference": 0.185, "mean_absolute_difference_as_percent_of_the_mean_size": 12.3, "mean_absolute_difference_in_changes_between_members_as_percent_of_their_mean_size": null}, "RPBE against r²SCAN+rVV10": {"on_each_member's_sign": {"agree": 4, "disagree": 0}, "on_each_pair's_order": {"agree": 3, "disagree": 0, "too_close_to_tell": 3}, "mean_difference": 0.29, "mean_absolute_difference_as_percent_of_the_mean_size": 19.3, "mean_absolute_difference_in_changes_between_members_as_percent_of_their_mean_size": null}}}]}